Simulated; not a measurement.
{"formula": "MnNi4Ga3", "space_group": "R-3m", "property": "magnetic moments under pressure", "method": {"name": "r²SCAN, from cells of slightly less and more volume with the shape and atoms relaxed, at 0 K", "program": "dft", "known_error": "In our tests of r²SCAN on three strongly magnetic metals, the net moment's fall with pressure was within 12% of the measured one in two of them, but three times too small in YFe₂, and in 29 crystals whose d ln m/d ln V was 1 or more, another meta-GGA found no magnetic order in half, and typically differed by a factor of two in the rest."}, "notes": ["The remaining notes are on the crystal's structure and ground state.", "r²SCAN can give a metal moments that are too large, or that the real one lacks, and can choose the wrong order."], "structure": {"cell": {"a": 4.072, "c": 20.029}, "sites": [["Mn", "3a", 0, 0, 0], ["Ni", "6c", 0, 0, 0.1276], ["Ni", "6c", 0, 0, 0.3776], ["Ga", "3b", 0, 0, 0.5], ["Ga", "6c", 0, 0, 0.2536]], "relaxed_in": "r²SCAN", "starting_structure": "a calculated one from the Alexandria database"}, "values": {"log_moment_slope_with_log_volume": 0.49, "hydrostatic_bulk_modulus_GPa": 169}, "ground_state": {"method": "r²SCAN", "program": "dft", "energy_above_hull_meV_per_atom": 26, "magnetic_order": "ferromagnetic"}, "notes_on_the_results": {"notes": ["With 2% less and more volume (steps of 0.02 in ln V), and the shape and atoms relaxed, in the same magnetic order, the pressure changes by +3.54 and −3.22 GPa, which is a bulk modulus of 169 GPa. Each 1% of volume changes a by 0.33% and c by 0.33%.", "The integral of the spin density's size, which is 0.64 μB per atom, changes by −1.00% when squeezed and by +0.95% when stretched, so d ln m/d ln V is 0.49. The net moment changes by −0.047 and +0.044 μB per formula unit."]}, "run_times": {"this_property": ["r²SCAN relaxation in a fixed cell, 5 runs (8 atoms, 864 k-points, spin-polarised): from 11 s (1 step) to 18 s (4 steps) on 16 vCPUs (AMD EPYC), summing to 75 s."]}}